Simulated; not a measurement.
{"material": "amorphous Si₀.₆La₀.₄O₁.₈ on monolayer MoTe₂", "family": "amorphous insulators on monolayer channels", "design": {"channel": "MoTe2", "host": "Si", "guest": "La", "share": 0.4, "nitrogen": 0}, "what": "one periodic stack of amorphous Si₀.₆La₀.₄O₁.₈ and monolayer MoTe₂, with two interfaces", "formula": "La20Mo12H8O94Si30Te24", "method": "A stack is periodic, with one perfect trigonal prismatic sheet of 12 formula units between the two faces of a film of the insulator. The film was melted and quenched alone by the learned potential PET-MAD, with every mass set to 25 u, and four hydrogens on each face, which extra anions balance (two H₂O in an oxide). Restraints kept it within 21 Å, the anions apart, and each hydrogen on an anion near its face. That potential, with D3's dispersion, laid the sheet on the film and set the stack's height. Then r²SCAN+rVV10 relaxed its atoms for up to about eight steps at Γ, and r²SCAN at one other k-point lined up the sheet and the film's middle by the potentials at their atoms. The insulator's edges are medians over 6 cells of the glass alone, which PET-MAD quenched and r²SCAN relaxed. They are from PBE0 with 1/ε∞ of exact exchange, in one snapshot of PET-MAD's zero-point and 300 K vibrations. The sheet is cut from the 2H crystal, as r²SCAN+rVV10 relaxes that. Its edges are the free sheet's in HSE06, each moved as spin–orbit coupling moves r²SCAN's. The code is our DFT code, but for the crystal, the spin–orbit shifts and the glass's ε∞, which are VASP's.", "check_against_measurements": {"summary": "This method failed its check, against 20 barriers for holes by photoemission on MoS₂ and WS₂ of one or more layers. A change of insulator was 1.31 eV off (root mean square), where 0.5 was allowed and predicting no change gives 1.28. The values were 1.0 eV off, and the worst, one each of TiO₂ and ZnO, 2.5 eV. Three changes of channel on silica were 0.95 eV off, against 0.57. Six conduction edges by internal photoemission were from 0.4 eV too low to 1.4 eV too high. These figures are from before hydrogen was tethered to the anions in the melt. The channel's gap, which the barrier for electrons subtracts, is unchecked, as are the density, the permittivity and the bonds.", "properties": {}}, "caveats": ["The barriers rest on the dipoles of the film's faces, which the potential and the assumed amount of hydrogen set, and the standard errors leave that out. The potential feels no long-range field, and nothing keeps a film unpolarised. So a stack's barriers are for the film's middle, between faces whose own can differ by 2 eV. An insulator that is grown on a sheet may meet it quite differently, and its screening of the sheet's gap isn't included.", "A stack has a gap if r²SCAN gives it over 0.3 eV at its one k-point. The others are averaged in, and the mean is unsound if they are the majority.", "By our own rule, a cell is partly crystallised if its cations' strongest Bragg peak is over half a perfect crystal's. Glassy ones have 0.15 to 0.4 of it, and some lie between.", "The hybrid's gaps of these glasses can miss those of real films by about 2 eV either way. Silica's is 9.9 eV against a measured 8.9 (Afanas'ev and Stesmans, 2000).", "The quick quench leaves defects in some films, such as molecules of water, or silicon with under four anions."], "against_photoemission": "This very pair wasn't compared. In the check's SiO₂ on multilayer MoTe₂, the insulator's conduction edge over the channel's valence edge is 0.28 eV below one group's measured value. This design may miss by another amount.", "this_stack": {"electron_barrier_ev": 2.655, "hole_barrier_ev": 3.326, "r2scan_gap_at_one_k_point_ev": 1.49}, "mean_of_all_stacks": {"electron_barrier_ev": 2.613, "hole_barrier_ev": 3.368, "percent_with_a_gap": 100.0}, "partly_crystallised": false, "strongest_bragg_peak_of_the_cations": 0.164, "closest_pair_across_without_hydrogen": {"atoms": "Te–O", "angstrom": 3.13}, "hydrogens_on_no_anion": 0, "oxygens_with_two_or_more_hydrogens": 0, "silicons_with_under_four_anions": 0, "quench_ps": 14.4, "structure_from_learned_potential": {"lattice_angstrom": [[12.271, 0.0, 0.0], [-6.135, 10.627, 0.0], [0.0, 0.0, 27.051]], "sites_fractional": [["Mo", 0.1632, 0.646, 0.0687], ["Te", 0.8269, 0.3096, 0.0033], ["Te", 0.83, 0.3131, 0.1346], ["Mo", 0.3304, 0.9804, 0.0694], ["Te", 0.9966, 0.6462, 0.0024], ["Te", 0.9957, 0.6453, 0.135], ["Mo", 0.1634, 0.1474, 0.0694], ["Te", 0.8323, 0.8148, 0.0015], ["Te", 0.8291, 0.8135, 0.1341], ["Mo", 0.3287, 0.4779, 0.0676], ["Te", 0.9979, 0.1468, 0.0018], ["Te", 0.9957, 0.1462, 0.135], ["Mo", 0.4971, 0.8152, 0.0677], ["Te", 0.1621, 0.4796, 0.0015], ["Te", 0.1641, 0.4792, 0.1346], ["Mo", 0.497, 0.3144, 0.0685], ["Te", 0.1628, 0.9791, 0.0041], ["Te", 0.1625, 0.9799, 0.1355], ["Mo", 0.6656, 0.6465, 0.0671], ["Te", 0.329, 0.3104, 0.0019], ["Te", 0.3312, 0.3151, 0.1354], ["Mo", 0.8297, 0.9808, 0.068], ["Te", 0.4975, 0.6477, 0.0023], ["Te", 0.4976, 0.6452, 0.1318], ["Mo", 0.6611, 0.1443, 0.0694], ["Te", 0.3285, 0.8137, 0.0023], ["Te", 0.3307, 0.8122, 0.135], ["Mo", 0.8292, 0.4795, 0.0683], ["Te", 0.4961, 0.1462, 0.0023], ["Te", 0.4968, 0.1488, 0.1353], ["Mo", 0.9962, 0.8125, 0.069], ["Te", 0.6632, 0.4784, 0.0011], ["Te", 0.6643, 0.4816, 0.1345], ["Mo", 0.9971, 0.3126, 0.0685], ["Te", 0.6636, 0.9819, 0.0011], ["Te", 0.6624, 0.978, 0.1354], ["O", 0.2487, 0.2397, 0.2933], ["O", 0.0185, 0.2185, 0.305], ["La", 0.9287, 0.6516, 0.4029], ["O", 0.9766, 0.9212, 0.736], ["Si", 0.2963, 0.961, 0.7618], ["O", 0.3937, 0.1014, 0.5223], ["O", 0.7034, 0.3325, 0.4761], ["O", 0.9325, 0.4479, 0.5184], ["O", 0.8766, 0.4144, 0.4092], ["O", 0.4227, 0.3756, 0.3943], ["O", 0.6493, 0.48, 0.6404], ["La", 0.6415, 0.6671, 0.6273], ["O", 0.9362, 0.1704, 0.8641], ["O", 0.238, 0.7012, 0.2942], ["O", 0.1979, 0.7814, 0.4631], ["Si", 0.0626, 0.1873, 0.8412], ["Si", 0.6699, 0.0064, 0.547], ["O", 0.4325, 0.1834, 0.3405], ["Si", 0.3716, 0.526, 0.6667], ["O", 0.8134, 0.1218, 0.5469], ["Si", 0.0004, 0.4781, 0.8603], ["O", 0.3206, 0.2461, 0.5641], ["O", 0.7272, 0.7463, 0.4735], ["O", 0.1749, 0.2884, 0.382], ["La", 0.7667, 0.1999, 0.8604], ["O", 0.4164, 0.4715, 0.6221], ["O", 0.1477, 0.5079, 0.8628], ["La", 0.5363, 0.6218, 0.789], ["O", 0.0831, 0.0605, 0.347], ["La", 0.9457, 0.7951, 0.5286], ["La", 0.0507, 0.5167, 0.5928], ["O", 0.0682, 0.1891, 0.6721], ["O", 0.0537, 0.3034, 0.5129], ["O", 0.4273, 0.9696, 0.4532], ["O", 0.3131, 0.8382, 0.3745], ["La", 0.0753, 0.4548, 0.4495], ["Si", 0.6565, 0.7635, 0.5212], ["Si", 0.5712, 0.6352, 0.2542], ["O", 0.0931, 0.2493, 0.7856], ["Si", 0.8241, 0.8586, 0.7362], ["O", 0.4886, 0.2979, 0.7809], ["O", 0.647, 0.3019, 0.8496], ["O", 0.306, 0.7053, 0.7269], ["O", 0.334, 0.6266, 0.6419], ["O", 0.3478, 0.8616, 0.5394], ["Si", 0.7714, 0.2848, 0.434], ["O", 0.7298, 0.1318, 0.7769], ["O", 0.7528, 0.8931, 0.3964], ["Si", 0.483, 0.2183, 0.7325], ["La", 0.8588, 0.6571, 0.8152], ["O", 0.3895, 0.5061, 0.8918], ["O", 0.9002, 0.5955, 0.7427], ["Si", 0.5419, 0.9963, 0.6421], ["Si", 0.4799, 0.6469, 0.3575], ["O", 0.9035, 0.3805, 0.898], ["O", 0.9903, 0.832, 0.4469], ["O", 0.9652, 0.4277, 0.8034], ["Si", 0.6716, 0.0073, 0.7428], ["O", 0.4985, 0.7064, 0.2376], ["La", 0.303, 0.4371, 0.5428], ["O", 0.6168, 0.9554, 0.6019], ["Si", 0.2747, 0.135, 0.5228], ["Si", 0.9197, 0.1784, 0.502], ["O", 0.4865, 0.6017, 0.7049], ["La", 0.6102, 0.9565, 0.3951], ["O", 0.5134, 0.1006, 0.6213], ["O", 0.2583, 0.002, 0.4107], ["O", 0.7635, 0.8035, 0.5642], ["O", 0.3407, 0.9792, 0.2511], ["O", 0.5844, 0.0614, 0.5236], ["Si", 0.1359, 0.9787, 0.8443], ["O", 0.8543, 0.2238, 0.4574], ["O", 0.3789, 0.6744, 0.8084], ["O", 0.7654, 0.6767, 0.3833], ["O", 0.722, 0.7325, 0.2452], ["O", 0.2102, 0.6064, 0.5208], ["O", 0.4109, 0.8684, 0.6559], ["Si", 0.2995, 0.7282, 0.6673], ["O", 0.5536, 0.6724, 0.4096], ["La", 0.2363, 0.0059, 0.319], ["O", 0.0593, 0.0531, 0.8325], ["O", 0.1184, 0.6016, 0.3843], ["O", 0.731, 0.4303, 0.5631], ["La", 0.4556, 0.3679, 0.3046], ["O", 0.5478, 0.6042, 0.3154], ["Si", 0.1076, 0.3324, 0.6648], ["Si", 0.2129, 0.741, 0.5203], ["Si", 0.337, 0.3749, 0.8596], ["O", 0.542, 0.8824, 0.7648], ["O", 0.6395, 0.8878, 0.5107], ["Si", 0.805, 0.4539, 0.5099], ["O", 0.5249, 0.4942, 0.235], ["Si", 0.1842, 0.716, 0.3456], ["O", 0.096, 0.7225, 0.5526], ["La", 0.0718, 0.0398, 0.4366], ["O", 0.5312, 0.6407, 0.5411], ["O", 0.437, 0.0722, 0.7475], ["O", 0.7601, 0.768, 0.785], ["La", 0.8312, 0.3707, 0.7254], ["Si", 0.4363, 0.9972, 0.5142], ["O", 0.2223, 0.0322, 0.8937], ["O", 0.1408, 0.0091, 0.5266], ["Si", 0.5576, 0.3561, 0.8336], ["O", 0.7861, 0.7666, 0.6886], ["La", 0.0013, 0.7506, 0.6858], ["O", 0.5846, 0.0149, 0.3158], ["O", 0.3208, 0.8615, 0.7936], ["O", 0.0958, 0.7812, 0.341], ["O", 0.6168, 0.2836, 0.7049], ["O", 0.0443, 0.8314, 0.8446], ["O", 0.3407, 0.5222, 0.3636], ["La", 0.1791, 0.4683, 0.774], ["La", 0.1509, 0.1265, 0.7318], ["O", 0.8665, 0.6601, 0.6083], ["O", 0.2797, 0.4446, 0.4559], ["O", 0.432, 0.3189, 0.8695], ["O", 0.026, 0.3831, 0.6953], ["O", 0.4862, 0.7756, 0.3428], ["O", 0.2486, 0.4148, 0.6961], ["Si", 0.1308, 0.2033, 0.3298], ["O", 0.3728, 0.2139, 0.6966], ["O", 0.3452, 0.427, 0.804], ["O", 0.6528, 0.1775, 0.4044], ["Si", 0.3918, 0.7875, 0.7749], ["O", 0.8651, 0.4626, 0.6447], ["La", 0.4842, 0.2707, 0.6209], ["Si", 0.3104, 0.4072, 0.4031], ["O", 0.2876, 0.2, 0.4692], ["Si", 0.288, 0.8926, 0.4251], ["O", 0.6337, 0.5104, 0.8268], ["La", 0.4626, 0.2126, 0.4223], ["O", 0.9999, 0.6107, 0.8688], ["O", 0.9331, 0.0646, 0.4814], ["O", 0.7713, 0.9572, 0.7346], ["O", 0.141, 0.3893, 0.6095], ["O", 0.1925, 0.2736, 0.8744], ["O", 0.8423, 0.5886, 0.4873], ["Si", 0.7803, 0.5093, 0.6154], ["O", 0.6357, 0.0418, 0.6897], ["Si", 0.7103, 0.7507, 0.4131], ["O", 0.2383, 0.0273, 0.7982], ["O", 0.1986, 0.9046, 0.7171], ["O", 0.1578, 0.6884, 0.653], ["La", 0.4327, 0.8373, 0.2672], ["H", 0.5923, 0.097, 0.3159], ["H", 0.3756, 0.0363, 0.2235], ["H", 0.7793, 0.7078, 0.2576], ["H", 0.0433, 0.2975, 0.2891], ["H", 0.0686, 0.6975, 0.8658], ["H", 0.4224, 0.5097, 0.9245], ["H", 0.1982, 0.5262, 0.8923], ["H", 0.2932, 0.1166, 0.8909]]}, "structure_after_r2scan": {"lattice_angstrom": [[12.271, 0.0, 0.0], [-6.135, 10.627, 0.0], [0.0, 0.0, 27.051]], "sites_fractional": [["Mo", 0.1521, 0.5922, 0.0711], ["Te", 0.811, 0.256, 0.0027], ["Te", 0.8136, 0.2587, 0.1378], ["Mo", 0.3064, 0.9198, 0.0712], ["Te", 0.9804, 0.5928, 0.0063], ["Te", 0.9787, 0.5905, 0.1354], ["Mo", 0.1526, 0.0922, 0.0707], ["Te", 0.8145, 0.7591, 0.0037], ["Te", 0.8138, 0.7597, 0.1389], ["Mo", 0.306, 0.419, 0.0706], ["Te", 0.9807, 0.0914, 0.0057], ["Te", 0.9804, 0.0928, 0.1351], ["Mo", 0.4806, 0.7679, 0.071], ["Te", 0.1461, 0.4262, 0.0028], ["Te", 0.1454, 0.4244, 0.1383], ["Mo", 0.4807, 0.2672, 0.0706], ["Te", 0.1452, 0.9236, 0.0038], ["Te", 0.1459, 0.9259, 0.1388], ["Mo", 0.6548, 0.592, 0.0714], ["Te", 0.3131, 0.2593, 0.0031], ["Te", 0.3137, 0.26, 0.1386], ["Mo", 0.808, 0.9208, 0.0709], ["Te", 0.4828, 0.5945, 0.0094], ["Te", 0.4792, 0.5927, 0.1341], ["Mo", 0.6522, 0.0918, 0.0708], ["Te", 0.3126, 0.7595, 0.0034], ["Te", 0.3134, 0.7595, 0.1386], ["Mo", 0.8072, 0.419, 0.0699], ["Te", 0.4791, 0.0927, 0.0069], ["Te", 0.4803, 0.0939, 0.1344], ["Mo", 0.9801, 0.7639, 0.0715], ["Te", 0.6471, 0.4266, 0.0025], ["Te", 0.6484, 0.4256, 0.1386], ["Mo", 0.9795, 0.2636, 0.07], ["Te", 0.6473, 0.9265, 0.0031], ["Te", 0.6472, 0.9267, 0.139], ["O", 0.2235, 0.2834, 0.2892], ["O", 0.9792, 0.2049, 0.3143], ["La", 0.9245, 0.6583, 0.4046], ["O", 0.9724, 0.923, 0.7225], ["Si", 0.3147, 0.9811, 0.765], ["O", 0.393, 0.1074, 0.5146], ["O", 0.7047, 0.3428, 0.4848], ["O", 0.9357, 0.4536, 0.5234], ["O", 0.8706, 0.4243, 0.4153], ["O", 0.4038, 0.381, 0.3877], ["O", 0.6556, 0.5027, 0.6443], ["La", 0.6407, 0.6859, 0.6279], ["O", 0.9613, 0.1945, 0.8576], ["O", 0.2293, 0.6967, 0.2931], ["O", 0.1919, 0.7873, 0.4619], ["Si", 0.0852, 0.2072, 0.8338], ["Si", 0.6656, 0.0085, 0.5433], ["O", 0.4052, 0.1854, 0.3333], ["Si", 0.365, 0.5316, 0.662], ["O", 0.8098, 0.1219, 0.5444], ["Si", 0.0305, 0.4953, 0.8584], ["O", 0.3324, 0.2532, 0.5643], ["O", 0.7274, 0.7512, 0.4718], ["O", 0.1566, 0.3046, 0.3829], ["La", 0.7929, 0.2266, 0.8567], ["O", 0.4206, 0.4846, 0.6189], ["O", 0.1741, 0.5156, 0.8614], ["La", 0.5713, 0.6503, 0.7787], ["O", 0.0934, 0.0834, 0.3462], ["La", 0.9467, 0.811, 0.5285], ["La", 0.0603, 0.5276, 0.5955], ["O", 0.0723, 0.1915, 0.6675], ["O", 0.0421, 0.2979, 0.5036], ["O", 0.4248, 0.9683, 0.4486], ["O", 0.2964, 0.8397, 0.3706], ["La", 0.0734, 0.4641, 0.4504], ["Si", 0.6528, 0.7686, 0.5183], ["Si", 0.5838, 0.6564, 0.2582], ["O", 0.1195, 0.2711, 0.7788], ["Si", 0.8294, 0.8772, 0.7404], ["O", 0.5041, 0.3146, 0.7796], ["O", 0.6794, 0.3377, 0.8439], ["O", 0.3205, 0.7232, 0.7265], ["O", 0.3285, 0.6352, 0.6386], ["O", 0.3451, 0.8713, 0.5371], ["Si", 0.7599, 0.2949, 0.4383], ["O", 0.7431, 0.1625, 0.7719], ["O", 0.7449, 0.8942, 0.3936], ["Si", 0.4981, 0.2341, 0.7316], ["La", 0.8785, 0.6755, 0.8234], ["O", 0.3867, 0.5112, 0.896], ["O", 0.9167, 0.6145, 0.7494], ["Si", 0.5529, 0.0094, 0.6402], ["Si", 0.4722, 0.6575, 0.3602], ["O", 0.9288, 0.4044, 0.8967], ["O", 0.9894, 0.8449, 0.4464], ["O", 0.9932, 0.4429, 0.8018], ["Si", 0.6903, 0.0332, 0.7408], ["O", 0.5189, 0.7309, 0.2361], ["La", 0.3111, 0.4421, 0.5392], ["O", 0.6144, 0.9574, 0.5984], ["Si", 0.2785, 0.1446, 0.5218], ["Si", 0.9063, 0.1744, 0.4964], ["O", 0.4707, 0.6049, 0.7031], ["La", 0.6263, 0.9842, 0.394], ["O", 0.5264, 0.1157, 0.6201], ["O", 0.2532, 0.0066, 0.4095], ["O", 0.7576, 0.8142, 0.5624], ["O", 0.3314, 0.9725, 0.2523], ["O", 0.5823, 0.0662, 0.52], ["Si", 0.1507, 0.0009, 0.8441], ["O", 0.8267, 0.2112, 0.4547], ["O", 0.4076, 0.6965, 0.8057], ["O", 0.7618, 0.6816, 0.3811], ["O", 0.736, 0.7532, 0.2619], ["O", 0.2072, 0.6163, 0.5207], ["O", 0.422, 0.8834, 0.6561], ["Si", 0.3098, 0.7442, 0.6671], ["O", 0.5489, 0.6709, 0.4105], ["La", 0.2166, 0.9956, 0.3169], ["O", 0.0743, 0.0694, 0.8226], ["O", 0.1049, 0.6036, 0.3834], ["O", 0.7462, 0.4572, 0.5694], ["La", 0.4321, 0.3744, 0.2968], ["O", 0.5285, 0.6083, 0.3159], ["Si", 0.1041, 0.3321, 0.6581], ["Si", 0.2087, 0.7501, 0.5198], ["Si", 0.3603, 0.3964, 0.8581], ["O", 0.561, 0.9068, 0.762], ["O", 0.6328, 0.8906, 0.5061], ["Si", 0.8126, 0.4671, 0.515], ["O", 0.5457, 0.5194, 0.2359], ["Si", 0.1708, 0.7131, 0.343], ["O", 0.0941, 0.7336, 0.5536], ["La", 0.0729, 0.0542, 0.436], ["O", 0.5283, 0.6455, 0.5383], ["O", 0.4542, 0.0889, 0.7474], ["O", 0.7957, 0.8041, 0.794], ["La", 0.846, 0.3898, 0.7261], ["Si", 0.4352, 0.0025, 0.5091], ["O", 0.2132, 0.0548, 0.898], ["O", 0.1421, 0.0217, 0.5265], ["Si", 0.58, 0.3817, 0.8301], ["O", 0.7287, 0.7665, 0.7044], ["La", 0.0176, 0.7581, 0.6889], ["O", 0.5735, 0.0291, 0.3168], ["O", 0.3394, 0.878, 0.7942], ["O", 0.0794, 0.7754, 0.3366], ["O", 0.6314, 0.3, 0.7032], ["O", 0.0632, 0.8532, 0.8441], ["O", 0.3282, 0.5419, 0.3664], ["La", 0.2164, 0.4928, 0.7727], ["La", 0.1572, 0.1291, 0.7264], ["O", 0.8642, 0.6945, 0.6143], ["O", 0.2776, 0.4549, 0.4556], ["O", 0.4617, 0.3492, 0.8691], ["O", 0.0145, 0.3833, 0.6806], ["O", 0.4873, 0.7915, 0.3474], ["O", 0.2413, 0.4203, 0.6905], ["Si", 0.1148, 0.2204, 0.3302], ["O", 0.3862, 0.2263, 0.6956], ["O", 0.375, 0.4558, 0.8035], ["O", 0.6388, 0.2018, 0.4057], ["Si", 0.4127, 0.8077, 0.7734], ["O", 0.8868, 0.5115, 0.6501], ["La", 0.5016, 0.2891, 0.6205], ["Si", 0.2981, 0.419, 0.4008], ["O", 0.2852, 0.2155, 0.4698], ["Si", 0.2831, 0.8959, 0.4228], ["O", 0.6519, 0.535, 0.8218], ["La", 0.4464, 0.2192, 0.4149], ["O", 0.0412, 0.6338, 0.865], ["O", 0.9153, 0.0578, 0.4756], ["O", 0.7989, 0.9931, 0.7417], ["O", 0.1462, 0.3903, 0.6026], ["O", 0.2154, 0.2848, 0.8671], ["O", 0.8507, 0.6006, 0.4905], ["Si", 0.7907, 0.5425, 0.6203], ["O", 0.6547, 0.0541, 0.6853], ["Si", 0.7051, 0.7538, 0.4116], ["O", 0.2671, 0.051, 0.8039], ["O", 0.2101, 0.9273, 0.7222], ["O", 0.1681, 0.708, 0.6546], ["La", 0.4283, 0.839, 0.2701], ["H", 0.5666, 0.1041, 0.3156], ["H", 0.3824, 0.038, 0.229], ["H", 0.7789, 0.7307, 0.2861], ["H", 0.9813, 0.2696, 0.2937], ["H", 0.1139, 0.7159, 0.859], ["H", 0.4401, 0.5283, 0.9246], ["H", 0.2299, 0.536, 0.8894], ["H", 0.277, 0.1425, 0.8984]]}, "definitions": "The barrier for holes is the channel's valence edge less the insulator's, and that for electrons is the insulator's conduction edge less the channel's. By our own rule, the glass's valence edge passes over one filled level for every 20 anions, which in oxides usually puts it 0.2 to 0.7 eV under the highest, and with nitrogen can put it further. Its conduction edge passes over up to as many empty levels that are spread over fewer than ten atoms.", "run_times": ["r²SCAN and HSE06 on the channel in our DFT code, 2 runs (3 to 12 atoms): 17 to 235 s each on 16 vCPUs (AMD EPYC, Intel Xeon).", "melt, quench and vibrations of the glass with PET-MAD, 6 runs (112 atoms): 1,949 to 2,708 s each on 4 vCPUs (AMD EPYC).", "r²SCAN relaxation of the glass in our DFT code, 6 runs (112 atoms): 209 to 543 s each on 16 vCPUs (AMD EPYC).", "levels of the glass in our DFT code, once with HSE06 and twice with dielectric-dependent PBE0, 6 runs (112 atoms): 307 to 638 s each on 16 vCPUs (AMD EPYC).", "melt and quench of the film with PET-MAD, 16 runs (152 atoms): 1,329 to 2,670 s each on 4 vCPUs (AMD EPYC, Intel Xeon).", "relaxation of the sheet on the film with PET-MAD and D3, 16 runs (188 atoms): 580 to 954 s each on 4 vCPUs (AMD EPYC).", "r²SCAN+rVV10 relaxation of the stack in our DFT code, 16 runs (188 atoms): 109 to 526 s each on 16 vCPUs (AMD EPYC, Intel Xeon)."]}